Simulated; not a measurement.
{"title": "Dissociative adsorption, on bare α-Al₂O₃(0001): MgCp₂ dissociates at its bond to Cp", "sort": "dissociative adsorption", "process": "Steps of this sort occur in chemical vapour and atomic layer deposition. These molecules and this surface are one of many combinations that were calculated for comparison, and need not be a working process.", "equation": "MgCp₂ → Mg(C₅H₅)* + C₅H₅*", "notation": "A star marks what is bound to the surface. Cp is cyclopentadienyl.", "surface": "bare α-Al₂O₃(0001)", "molecules": ["MgCp₂, bis(cyclopentadienyl)magnesium"], "series": [{"series": "on several surfaces: MgCp₂ dissociates at its bond to Cp", "what_changes": "the surface", "here": "bare α-Al₂O₃(0001)"}, {"series": "on bare α-Al₂O₃(0001): M(C₅H₅)₂ dissociates at its bond to Cp", "what_changes": "the central atom M", "here": "Mg"}], "method": {"slab": "The slab was cut from the bulk crystal, with 4 Al–O₃–Al layers, of which the lowest is held. Its back is bare and relaxed. The cell has r²SCAN+rVV10's own lattice constants. For this record DFT relaxed all but the 35 held atoms of the slab's 140 (Al₅₆O₈₄), in a periodic cell of 12.58 by 12.58 Å at 120° (1.37 nm²) that is 27.5 Å high. Any DFT that went into making the slab beforehand, as for its lattice constants, was done in our DFT code, another plane-wave PAW code.", "dft": "Plane-wave PAW DFT in VASP 6.6.1, with a cutoff of 500 eV, the Γ point alone, Gaussian smearing of 0.01 eV and a dipole correction. Each gas is one molecule in a box, at the same cutoff. The PAW datasets are VASP's Al, C_GW_new, H_GW, Mg and O_GW_new, whose projectors are applied in real space on slabs. Structures were converged on r²SCAN+rVV10's own forces, to 0.03 eV/Å unless a doubt says otherwise, by our optimiser, in which a learned potential only chooses the next point. Each energy is then a single point from a fresh start, with its total moment held at a whole number. Where a closed shell on a slab had orbitals that polarise easily, or a narrow gap, a start with opposed moments was tried too, and a triplet if that won, if the gap was narrow or, in r²SCAN+rVV10, if one atom had filled and empty levels close together. A molecule with a small gap was tried at other total moments. Other methods began from r²SCAN+rVV10's moments, and on a slab kept an open shell's total. The lowest state is given, and that search can miss a lower one. The values in HSE06-D3(BJ), rev-vdW-DF2 and RPBE are such single points on r²SCAN+rVV10's structures, and not those methods' own minima or saddles. RPBE has no dispersion term, so can put a state that dispersion binds, as it does a large adsorbed molecule, far too high. Short launches in RPBE start each run, seed its spins, and print the charges of r²SCAN+rVV10's orbitals, which they then hold still. Their energies and forces, of which VASP can warn, aren't used.", "search": "Paths were searched with the potential PET-MAD (PET-MAD-S 1.6, learned from r²SCAN without spin), with D3(BJ) added. From 6 choices of reacting atoms it relaxed 224 poses with the bonds half made, tried to climb from 44 of them to saddles, and drove the bonds from 52 other starts, and found 17 paths, repeats included. The choices were of these sorts: with the molecule's Mg brought to an O atom bonded to three Al, and its C to an Al atom bonded to three O, across the bond between those; with the molecule's Mg brought to an O atom bonded to three Al, and its C to an Al atom bonded to three O. A second learned potential made 176 further searches for saddles and relaxed 200 poses of the adsorbed gas. The path that is given began as the second potential's proposal. 3 of the lowest paths were then tried in DFT. The record gives one that runs downhill from the gas if there is one, and otherwise the lowest, preferring those without side reactions. Each saddle has a negative curvature in DFT, and was followed down on both sides. A lower path, or another reaction altogether, may exist. Any barrier between the gas and the path's start wasn't searched for in DFT.", "zero_point_terms": "They are harmonic, from the vibrations of 19 atoms at and around the reacting bonds, with all the others held. Each is for r²SCAN+rVV10's own states, and needn't suit a method whose value is between others. None is given for a value whose free molecule isn't wholly among those atoms. DFT's are from central differences of 0.03 Å, which soften the turning of an X–H, so that a free H₂'s or HF's reads up to about 200i cm⁻¹. "}, "known_errors": ["This sort of step missed our check against measurements. Against 2 measured activation energies of water's and methanol's sticking on Si(001), with zero-point terms added, r²SCAN+rVV10 was off by 0.45 eV on average (123% of their mean size), and too low in each. On the same structures the error was 0.27 eV (74%) in HSE06-D3(BJ), 0.33 eV (92%) in rev-vdW-DF2, 0.15 eV (40%) in RPBE. An apparent activation energy of sticking is only a rough measure of the saddle's energy from the gas. No precursor was checked. These checks, and any counts of repeated searches, are from calculations in our DFT code, another code. On our DFT code's structures for 81 cases, VASP's barriers and energies differed from that code's by a mean 0.016 eV in r²SCAN+rVV10 (1.4% of their mean size), by 0.009 eV or less in HSE06-D3(BJ) and RPBE (under 1%), and by 0.031 eV in rev-vdW-DF2 (3%). In the 38 quickest of 64 cases that were repeated whole, r²SCAN+rVV10's values differed by a median 0.013 eV (1%). But three of those searches ended with another path or site, and had values up to fourfold, or 1.5 eV, apart.", "In 97 random steps of this kind, searched with one potential, a second search with twice the tries found a path more than 0.1 eV lower, or one with no barrier, in 16, where barriers averaged 0.9 eV. Three slower ones hadn't ended, and neither search can find a mechanism that wasn't among its routes.", "In our DFT code, a finer k-mesh moved barriers and reaction energies by under 0.01 eV on average (under 1%), and by 0.17 eV at most.", "Energies are electronic ones, extrapolated to no smearing, with no zero-point, thermal or entropy terms and no spin–orbit coupling. They hold for this slab and coverage, and the slab's size wasn't varied for this case."], "doubts": ["Some of these results are doubtful; see the notes after them."], "reacting_bonds": {"site_and_mechanism": "with the molecule's Mg brought to an O atom bonded to three Al, and its C to an Al atom bonded to three O", "bonds_to_form": ["Mg141–O125", "C152–Al139"], "bonds_to_break": ["Mg141–C152", "Mg141–C153", "Mg141–C154", "Mg141–C155", "Mg141–C156"]}, "outcome": "One saddle was found on the path.", "values": [{"quantity": "barrier, for a part of the step", "definition": "The energy of the saddle less that of the path's start.", "eV": {"r²SCAN+rVV10": 0.25, "HSE06-D3(BJ)": 0.2, "rev-vdW-DF2": 0.24, "RPBE": 0.5}}, {"quantity": "saddle's energy from the gas, for a part of the step", "definition": "The energy of the saddle less that of the reactants apart. It's negative where the saddle lies below the gas's level.", "eV": {"r²SCAN+rVV10": -1.02, "HSE06-D3(BJ)": -1.18, "rev-vdW-DF2": -0.89, "RPBE": 0.24}, "agreement": "The slab's 3 methods with dispersion agree on the sign, and span 0.29 eV, or 28% of r²SCAN+rVV10's value. RPBE, without dispersion, has the opposite sign to r²SCAN+rVV10."}, {"quantity": "reverse barrier, for a part of the step", "definition": "The energy of the saddle less that of the path's end.", "eV": {"r²SCAN+rVV10": 1.58, "HSE06-D3(BJ)": 1.77, "rev-vdW-DF2": 1.6, "RPBE": 1.26}}, {"quantity": "adsorption energy", "definition": "The energy of the path's start less that of the reactants apart. It's negative where the gas binds, before it reacts. Only places near the reacting sites were searched.", "eV": {"r²SCAN+rVV10": -1.27, "HSE06-D3(BJ)": -1.38, "rev-vdW-DF2": -1.13, "RPBE": -0.26}, "agreement": "The slab's 3 methods with dispersion agree on the sign, and span 0.25 eV, or 20% of r²SCAN+rVV10's value. RPBE, without dispersion, has the same sign as r²SCAN+rVV10."}, {"quantity": "reaction energy", "definition": "The energy of the path's end less that of the reactants apart. It's negative where the step releases energy. The product is the minimum in which this path ends, and may not be the lowest.", "eV": {"r²SCAN+rVV10": -2.61, "HSE06-D3(BJ)": -2.95, "rev-vdW-DF2": -2.49, "RPBE": -1.02}, "agreement": "The slab's 3 methods with dispersion agree on the sign, and span 0.46 eV, or 18% of r²SCAN+rVV10's value. RPBE, without dispersion, has the same sign as r²SCAN+rVV10."}, {"quantity": "reaction energy to the lowest product found", "definition": "The same equation's energy, to the lowest product of a separate search over sites and conformers, which a learned potential proposed and DFT relaxed. No path to that product was calculated. This case's series take this value. Its route or site, before it relaxed: with the molecule's Mg brought to an O atom bonded to three Al, and its C to an Al atom bonded to three O. In it O125 is bonded to Al138, Al111, Al104 and Mg141; Al139 is bonded to O126, O118, O130 and C152; Mg141 is bonded to O115, O129, O125, C146 and C142; C152 is bonded to H157, C156, C153 and Al139; C153 is bonded to H158, C154 and C152; C154 is bonded to H159, C153 and C155; C155 is bonded to H160, C156 and C154; C156 is bonded to H161, C155 and C152. The surface has also rebuilt (O82–Al138, O89–Al138 and O97–Al138 formed), which the value includes.", "eV": {"r²SCAN+rVV10": -3.29, "HSE06-D3(BJ)": -3.62, "rev-vdW-DF2": -3.15, "RPBE": -1.58}, "agreement": "The slab's 3 methods with dispersion agree on the sign, and span 0.47 eV, or 14% of r²SCAN+rVV10's value. RPBE, without dispersion, has the same sign as r²SCAN+rVV10."}], "notes": ["Where two minima follow each other on the path, the saddle between them wasn't located. They can differ in conformation or in bonding.", "No rate is given, since the barrier or the vibrations that were calculated don't support one.", "HSE06-D3(BJ)'s exact exchange is on VASP's coarser grid (PRECFOCK = Fast). "], "states": {"about": "All of these are r²SCAN+rVV10's, unless a key names another method. An atom's number is its place in the cell, and a bonded neighbour is any atom within about 1.3 times the sum of the covalent radii, which at a saddle can be a mere contact. Energies count from the surface before the step, with any arriving gas far away. An imaginary wavenumber is from DFT's curvature along a direction that the optimiser's model gave, so its size is roughly a lower limit. A slab's gap and edges are those of the whole thin slab at its k-points, surface states and underside included, so they aren't the material's own. Where a molecule has no bound empty level, its LUMO is a state of its box. The dipole is the whole cell's, and is positive where its positive end is on top. Bader's charges are from VASP's smooth valence density, in basins that critic2 found, and in tests lay up to 0.23 e from those of our DFT code (about 6% of Si's, and 10% of H's). Bader's charges are left out where their basins were doubtful, and on a slab with covalent bonds between like atoms, where their signs can mislead. Hirshfeld's are on another scale, and are usually several times smaller. ", "in_order": [{"state": "the surface before the step", "is": "a minimum", "bonded_neighbours_Å": {"O125": "Al138 1.69, Al111 1.80, Al104 1.89", "Al139": "O126 1.69, O118 1.69, O130 1.69, Al76 3.17"}, "bader_charges_e": {"O125": -1.64, "Al139": 2.45}, "hirshfeld_charges_e": {"O125": -0.35, "Al139": 0.66}, "gap_eV": {"r²SCAN+rVV10": 5.36, "HSE06-D3(BJ)": 6.16}, "band_edges_from_the_vacuum_eV": {"r²SCAN+rVV10": {"highest_filled": -6.7, "lowest_empty": -1.34}, "HSE06-D3(BJ)": {"highest_filled": -7.43, "lowest_empty": -1.27}}, "dipole_e_Å": -0.02}, {"state": "the arriving gas", "is": "a molecule of MgC₁₀H₁₀", "lengths_Å": {"Mg141–C152": 2.32, "Mg141–C153": 2.32, "Mg141–C154": 2.32, "Mg141–C155": 2.32, "Mg141–C156": 2.32}, "bonded_neighbours_Å": {"Mg141": "10 C at 2.32 to 2.32", "C152": "H157 1.08, C153 1.42, C156 1.42, Mg141 2.32", "C153": "H158 1.08, C152 1.42, C154 1.42, Mg141 2.32", "C154": "H159 1.08, C155 1.42, C153 1.42, Mg141 2.32", "C155": "H160 1.08, C154 1.42, C156 1.42, Mg141 2.32", "C156": "H161 1.08, C155 1.42, C152 1.42, Mg141 2.32"}, "hirshfeld_charges_e": {"Mg141": 0.47, "C152": -0.1, "C153": -0.1, "C154": -0.1, "C155": -0.1, "C156": -0.1}, "homo_lumo_gap_eV": {"r²SCAN+rVV10": 5.28, "HSE06-D3(BJ)": 5.42}}, {"state": "the path's start", "is": "a minimum", "energy_eV": -1.27, "lengths_Å": {"Mg141–O125": 6.13, "C152–Al139": 2.17, "Mg141–C152": 2.36, "Mg141–C153": 2.34, "Mg141–C154": 2.33, "Mg141–C155": 2.33, "Mg141–C156": 2.34}, "bonded_neighbours_Å": {"O125": "Al138 1.69, Al111 1.80, Al104 1.89", "Al139": "O126 1.71, O118 1.72, O130 1.72, C152 2.17", "Mg141": "10 C at 2.30 to 2.36", "C152": "H157 1.09, C156 1.44, C153 1.44, Al139 2.17, Mg141 2.36", "C153": "H158 1.08, C154 1.40, C152 1.44, Mg141 2.34", "C154": "H159 1.08, C153 1.40, C155 1.43, Mg141 2.33", "C155": "H160 1.08, C156 1.40, C154 1.43, Mg141 2.33", "C156": "H161 1.08, C155 1.40, C152 1.44, Mg141 2.34"}, "hirshfeld_charges_e": {"O125": -0.35, "Al139": 0.52, "Mg141": 0.49, "C152": -0.08, "C153": -0.04, "C154": -0.05, "C155": -0.05, "C156": -0.04}, "gap_eV": {"r²SCAN+rVV10": 4.77, "HSE06-D3(BJ)": 5.47}, "dipole_e_Å": 0.48}, {"state": "the saddle", "is": "a saddle", "energy_eV": -1.02, "lengths_Å": {"Mg141–O125": 3.73, "C152–Al139": 2.21, "Mg141–C152": 2.25, "Mg141–C153": 2.29, "Mg141–C154": 2.44, "Mg141–C155": 2.47, "Mg141–C156": 2.36}, "angles_deg": {"C152–Mg141–O125": 57, "C153–Mg141–O125": 79, "C154–Mg141–O125": 111, "C155–Mg141–O125": 113, "C156–Mg141–O125": 82, "Mg141–C152–Al139": 151}, "bonded_neighbours_Å": {"O125": "Al138 1.70, Al111 1.81, Al104 1.92", "Al139": "O126 1.71, O130 1.72, O118 1.72, C152 2.21", "Mg141": "10 C at 2.25 to 2.47", "C152": "H157 1.10, C156 1.44, C153 1.45, Al139 2.21, Mg141 2.25", "C153": "H158 1.08, C154 1.40, C152 1.45, Mg141 2.29", "C154": "H159 1.08, C153 1.40, C155 1.43, Mg141 2.44", "C155": "H160 1.08, C156 1.40, C154 1.43, Mg141 2.47", "C156": "H161 1.08, C155 1.40, C152 1.44, Mg141 2.36"}, "hirshfeld_charges_e": {"O125": -0.34, "Al139": 0.56, "Mg141": 0.51, "C152": -0.1, "C153": -0.05, "C154": -0.07, "C155": -0.07, "C156": -0.06}, "gap_eV": {"r²SCAN+rVV10": 4.53, "HSE06-D3(BJ)": 5.27}, "dipole_e_Å": 0.64}, {"state": "intermediate 1", "is": "a minimum", "energy_eV": -1.05, "lengths_Å": {"Mg141–O125": 3.35, "C152–Al139": 2.22, "Mg141–C152": 2.21, "Mg141–C153": 2.27, "Mg141–C154": 2.47, "Mg141–C155": 2.52, "Mg141–C156": 2.37}, "other_bonds_since_the_reactants": "Al138–C142 and Al139–H157 formed"}, {"state": "the path's end", "is": "a minimum", "energy_eV": -2.61, "lengths_Å": {"Mg141–O125": 2.1, "C152–Al139": 2.04, "Mg141–C152": 2.88, "Mg141–C153": 3.17, "Mg141–C154": 4.51, "Mg141–C155": 5.05, "Mg141–C156": 4.29}, "bonded_neighbours_Å": {"O125": "Al138 1.77, Al111 1.84, Al104 2.02, Mg141 2.10", "Al139": "O126 1.72, O118 1.75, O130 1.80, C152 2.04", "Mg141": "O130 2.04, O115 2.05, O125 2.10, C144 2.31, C143 2.52", "C152": "H157 1.09, C153 1.46, C156 1.46, Al139 2.04", "C153": "H158 1.09, C154 1.38, C152 1.46", "C154": "H159 1.08, C153 1.38, C155 1.43", "C155": "H160 1.08, C156 1.38, C154 1.43", "C156": "H161 1.08, C155 1.38, C152 1.46"}, "hirshfeld_charges_e": {"O125": -0.32, "Al139": 0.49, "Mg141": 0.57, "C152": -0.13, "C153": -0.07, "C154": -0.07, "C155": -0.07, "C156": -0.06}, "gap_eV": {"r²SCAN+rVV10": 3.53, "HSE06-D3(BJ)": 4.05}, "dipole_e_Å": -0.33, "other_bonds_since_the_reactants": "O80–Al136, O87–Al136, O95–Al136, O115–Mg141, O130–Mg141 and Al138–C142 formed, and Mg141–C142, Mg141–C145 and Mg141–C146 parted"}]}, "structures": {"about": "Positions in Å of the reacting groups and the atoms that hold them, with the vacuum along +z. The slab is periodic in its plane, so two bonded atoms may be printed a cell apart. The minima and saddles are r²SCAN+rVV10's.", "the path's start": "Al104 10.76 2.09 11.48; Al111 8.10 1.58 11.75; O115 6.98 0.46 12.62; O118 10.52 3.56 12.59; O125 9.60 1.15 12.63; O126 8.72 5.78 12.58; O130 7.71 3.10 12.59; Al138 9.88 -0.52 12.70; Al139 8.98 4.16 13.07; Mg141 8.82 4.88 17.43; C142 9.96 3.91 19.18; C143 8.71 3.25 19.05; C144 7.68 4.20 19.32; C145 8.30 5.44 19.61; C146 9.71 5.27 19.52; H147 10.93 3.46 19.05; H148 8.56 2.21 18.81; H149 6.62 4.00 19.31; H150 7.79 6.36 19.87; H151 10.46 6.02 19.71; C152 9.02 4.03 15.24; C153 7.72 4.64 15.39; C154 7.91 6.01 15.61; C155 9.31 6.28 15.63; C156 10.00 5.07 15.42; H157 9.22 2.97 15.21; H158 6.77 4.13 15.25; H159 7.13 6.76 15.67; H160 9.77 7.26 15.70; H161 11.07 4.95 15.32", "the saddle": "Al104 10.77 2.09 11.45; Al111 8.09 1.57 11.72; O115 6.98 0.46 12.62; O118 10.53 3.57 12.57; O125 9.60 1.15 12.64; O126 8.71 5.77 12.64; O130 7.71 3.11 12.54; Al138 9.87 -0.51 12.87; Al139 8.99 4.13 13.07; Mg141 8.72 1.25 16.27; C142 9.47 -0.94 15.66; C143 8.04 -0.95 15.66; C144 7.62 -0.63 16.97; C145 8.77 -0.44 17.78; C146 9.91 -0.62 16.97; H147 10.14 -1.36 14.91; H148 7.42 -1.15 14.80; H149 6.59 -0.56 17.29; H150 8.77 -0.21 18.84; H151 10.94 -0.58 17.30; C152 9.02 3.09 15.02; C153 7.65 3.12 15.50; C154 7.70 3.37 16.87; C155 9.06 3.47 17.28; C156 9.88 3.30 16.16; H157 9.36 2.45 14.19; H158 6.78 3.02 14.87; H159 6.84 3.51 17.52; H160 9.41 3.68 18.29; H161 10.96 3.30 16.13", "the path's end": "Al104 10.77 2.09 11.51; Al111 8.13 1.56 11.62; O115 6.98 0.54 12.65; O118 10.50 3.57 12.57; O125 9.52 1.10 12.75; O126 8.71 5.77 12.56; O130 7.77 3.03 12.68; Al138 9.89 -0.57 13.19; Al139 9.02 4.22 13.23; Mg141 7.98 1.59 14.10; C142 9.64 -0.89 15.24; C143 8.25 -0.55 15.41; C144 8.19 0.62 16.19; C145 9.53 0.98 16.56; C146 10.40 0.07 16.00; H147 9.96 -1.91 15.04; H148 7.41 -1.10 15.01; H149 7.28 1.07 16.59; H150 9.80 1.83 17.17; H151 11.48 0.07 16.09; C152 9.00 4.02 15.26; C153 7.63 4.35 15.62; C154 7.58 5.69 15.94; C155 8.90 6.23 15.87; C156 9.77 5.23 15.50; H157 9.47 3.06 15.48; H158 6.76 3.69 15.57; H159 6.68 6.25 16.18; H160 9.17 7.26 16.07; H161 10.84 5.31 15.37"}, "notes_on_the_results": {"doubts": ["Off the path, the search met a minimum at -3.55 eV in r²SCAN+rVV10, in which bonds have already changed (Mg141–C154, Mg141–C155 and Mg141–C156 parted). So there may be an easier way, and no value counts from it.", "Mg141–C152, Mg141–C153, Mg141–C154, Mg141–C155 and Mg141–C156 parted between intermediate 1 and the path's end, where no saddle was located, so the saddles given are those of other parts of the step.", "At the saddle none of the step's own bonds is clearly forming or breaking: each is either well beyond a bond's length or little changed by the unstable mode, in which H151 moves most. So it's either a very loose saddle or that of another motion on the way, such as a group's turning. Values that rest on it are this path's, and a better path may lie lower."]}, "run_times": ["search for the step's paths with the learned potential PET-MAD and D3(BJ) (161 atoms): 18,125 s on 16 vCPUs (AMD EPYC).", "first guesses at the step's saddles with the learned potential PET-MAD and D3(BJ) (161 atoms): 719 s on 16 vCPUs (AMD EPYC).", "searches for saddles and their ends with a learned potential, and not DFT, 3 runs (161 atoms): 44 to 825 s each on one shared H100.", "turning groups about their bonds, with no energies: 4 s on 4 vCPUs (AMD EPYC).", "relaxations with a learned potential, and not DFT, 2 runs (161 atoms): 63 to 122 s each on one shared H100.", "checks of the proposed structures with the learned potential PET-MAD and D3(BJ), 2 runs (161 atoms): 26 to 1,109 s each on 8 vCPUs (AMD EPYC, Intel Xeon).", "r²SCAN+rVV10 relaxation in VASP, with the learned potential PET-MAD choosing the steps, 7 runs (140 to 161 atoms): 350 to 1,121 s each on 32 vCPUs (AMD EPYC).", "r²SCAN+rVV10 single point in VASP, after a rough start in RPBE, 11 runs (140 to 161 atoms): 287 to 1,052 s each on 32 vCPUs (AMD EPYC, Intel Xeon).", "r²SCAN+rVV10 relaxation of a molecule in VASP, with the learned potential PET-MAD choosing the steps, 2 runs (21 atoms): 1,641 to 1,974 s each on 8 vCPUs (AMD EPYC).", "r²SCAN+rVV10 single point of a molecule in VASP, after a rough start in RPBE (21 atoms): 213 s on 8 vCPUs (AMD EPYC).", "r²SCAN+rVV10 search for saddles and their ends in VASP, with the learned potential PET-MAD choosing the steps (161 atoms): 44,580 s on 32 vCPUs (AMD EPYC).", "search for the lowest product with the learned potential PET-MAD and D3(BJ) (161 atoms): 705 s on 16 vCPUs (AMD EPYC).", "rev-vdW-DF2 single point in VASP, after a rough start in RPBE, 6 runs (140 to 161 atoms): 230 to 750 s each on 16 vCPUs (AMD EPYC, Intel Xeon).", "RPBE single point in VASP, after a rough start in RPBE, 6 runs (140 to 161 atoms): 179 to 532 s each on 16 vCPUs (AMD EPYC, Intel Xeon).", "HSE06-D3(BJ) single point in VASP, after a rough start in RPBE, 6 runs (140 to 161 atoms): 634 to 1,053 s each on 32 vCPUs (AMD EPYC, Intel Xeon).", "rev-vdW-DF2 single point of a molecule in VASP, after a rough start in RPBE (21 atoms): 155 s on 8 vCPUs (Intel Xeon).", "RPBE single point of a molecule in VASP, after a rough start in RPBE (21 atoms): 50 s on 8 vCPUs (AMD EPYC).", "HSE06-D3(BJ) single point of a molecule in VASP, after a rough start in RPBE (21 atoms): 111 s on 8 vCPUs (Intel Xeon).", "r²SCAN+rVV10 force constants by finite differences in VASP, 5 runs (140 to 161 atoms): 5,831 to 19,162 s each on 32 vCPUs (AMD EPYC, Intel Xeon).", "r²SCAN+rVV10 force constants by finite differences in VASP (21 atoms): 4,976 s on 8 vCPUs (Intel Xeon)."]}